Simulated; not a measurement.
{"formula": "LaPt5", "space_group": "P6/mmm", "property": "surface energy and work function", "of": {"face": "(1 0 -1 1)", "termination": "half a plane of Pt, with Pt at 0.54 Å and LaPt2 at 1.61 Å beneath it as cut"}, "method": {"name": "r²SCAN on a slab", "program": "dft", "known_error": "In our r²SCAN tests, work functions were 0.2 eV too low on average and up to 0.7 (37 faces of 16 crystals), and five elements' mean surface energies within 21% of measurement; compounds' are untested."}, "notes": ["The surface stress is rough: in our test on one face of a metal, it went from 0.8 to 1.9 N/m with the mesh and the thickness.", "The cut leaves half of one plane on each side, and a face that ends in a whole plane can have very different values.", "The cut breaks 28.7 Pt–Pt (2.70 to 3.13 Å) and 22.9 La–Pt (3.13 to 3.49 Å) bonds per nm², for the two new faces together.", "The slab is bare and stoichiometric. A learned potential (PET-OMat) chose its cut and starting positions, from which r²SCAN relaxed it. A reconstruction may have been missed, and no other thickness was tried.", "The values leave out spin–orbit coupling."], "values": {"surface_energy_J_per_m2": 1.84, "work_function_eV": 4.67, "tensile_surface_stress_averaged_over_directions_N_per_m": 1.8, "outer_atoms_move_out_from_slab_middle_A": {"Pt": -0.14}}, "structure": {"cell": {"a": 5.424, "c": 4.398}, "sites": [["La", "1a", 0, 0, 0], ["Pt", "2c", "1/3", "2/3", 0], ["Pt", "3g", 0.5, 0, 0.5]], "relaxed_in": "r²SCAN", "starting_structure": "a measured one from the Crystallography Open Database", "slab": {"atoms": 60, "thickness_A": 16.1, "surface_cell": {"a": 6.98, "b": 10.37, "gamma": 74.5}}}, "ground_state": {"method": "r²SCAN", "program": "dft", "energy_above_hull_meV_per_atom": 0, "magnetic_order": "none"}, "notes_on_the_results": {"notes": ["Another cut of this face gives 1.84 J/m², as the mean of its two sides.", "Another cut of this face gives 1.81 J/m², as the mean of its two sides."]}, "run_times": {"this_property": ["The learned potential PET-OMat, first guess at the structure, which DFT may not use (6 atoms): 7 s on 4 vCPUs (AMD EPYC).", "The learned potential PET-OMat, screening and relaxations of candidate slabs, 4 runs (at most 112 atoms): from 45 s (1 face) to 2.8 min (12 faces) on 16 vCPUs, summing to 5.2 min.", "r²SCAN relaxation in a fixed cell, 6 runs (cell with vacuum): from 27 s (24 atoms, 49 k-points, 5 steps) to 3.6 min (60 atoms, 21 k-points, 7 steps) on 16 vCPUs (AMD EPYC), summing to 10 min.", "r²SCAN single point, 7 runs: from 21 s (24 atoms, 100 k-points, cell with vacuum) to 2.8 min (60 atoms, 48 k-points, cell with vacuum) on 16 vCPUs (AMD EPYC), summing to 9.6 min.", "r²SCAN single point (6 atoms, 2,100 k-points): 60 s on 4 vCPUs (AMD EPYC).", "r²SCAN single point, 4 runs: from 23 s (6 atoms, 1,500 k-points) to 78 s (12 atoms, 980 k-points) on 4 vCPUs (Intel Xeon), summing to 3.6 min.", "Together these used 6.9 vCPU-hours.", "These runs were for 6 cuts of its faces together."]}}